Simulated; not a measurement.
{"formula": "K3Sr2PaTe6", "space_group": "C2/m", "property": "refractive index and optical absorption", "method": {"name": "r²SCAN with spin–orbit coupling, by independent particles, with the shift that would give HSE06's gap without the coupling, and without excitons, local fields or phonons", "program": "dft", "known_error": "In our tests it missed 15 measured gaps of compounds of Tl, Pb or Bi by 0.4 eV on average, mostly too low, and eight refractive indices were 4% too high."}, "notes": ["Each transition is smeared by 0.1 eV, which limits how well an onset is placed.", "r²SCAN misplaces the f levels of Pa, so the transitions from or to them are unreliable.", "The remaining notes are on the crystal's structure and ground state.", "Few compounds of Pa have been made, so a missing competing phase is likelier than usual.", "The gap in r²SCAN+rVV10 is typically 20 to 30% too narrow, by our tests.", "With spin–orbit coupling a gap in r²SCAN+rVV10 is usually too narrow, so it needn't be nearer the real one than the gap without."], "values": {"refractive_index_at_long_wavelengths": 2.32, "electronic_permittivity": 5.37, "refractive_index_at_589_nm": 2.65, "refractive_index_at_589_nm_by_polarisation": {"nearly perpendicular to the ab plane": 2.53, "along b": 2.71, "at 3° from a": 2.72}, "birefringence_at_long_wavelengths": 0.084, "birefringence_at_589_nm": 0.183, "abbe_number": null, "onset_of_direct_absorption_at_1_per_μm_eV": 2.15, "onset_above_band_gap_eV": 0.03, "onset_of_direct_absorption_at_10_per_μm_eV": 2.48, "direct_absorption_at_589_nm_per_μm": 0, "efficiency_of_an_ideal_solar_cell_0.5_μm_thick_by_direct_absorption_percent": 18.9}, "structure": {"cell": {"a": 8.086, "b": 13.989, "c": 8.477, "beta": 108.59}, "sites": [["K", "2a", 0, 0, 0], ["K", "4g", 0, 0.3254, 0], ["Sr", "4h", 0, 0.1656, 0.5], ["Pa", "2d", 0, 0.5, 0.5], ["Te", "4i", 0.2688, 0, 0.7195], ["Te", "8j", 0.2259, 0.3463, 0.7176]], "relaxed_in": "r²SCAN+rVV10", "starting_structure": "a calculated one from the Alexandria database"}, "ground_state": {"method": "r²SCAN+rVV10", "program": "dft", "energy_above_hull_meV_per_atom": 0, "magnetic_order": "none"}, "notes_on_the_results": {"notes": ["Every transition is moved up by 0.85 eV, which without the coupling would make the least direct gap 2.35 eV, as in HSE06. The coupling narrows r²SCAN's least direct gap by 0.22 eV, to 1.27 eV, which the shift makes 2.12 eV. It narrows r²SCAN's band gap by 0.23 eV, and the same change turns the 2.35 eV in HSE06 into 2.12 eV.", "The polarisations' onsets lie close together: their spread, from where one reaches 1 per μm to where all do, is 0.04 eV.", "Up to 9 eV, the mean ε₂, smoothed by 0.1 eV, has peaks of 3.5 at 3.1 eV, 5.5 at 4.5 eV and 7.2 at 7.1 eV.", "The mean index rises by 0.2180 from 656 to 486 nm, for an Abbe number of 7.6, which doesn't count, since the crystal absorbs at or near those wavelengths.", "Sunlight (AM1.5G) offers 12.1 mA/cm² above the band gap of 2.12 eV, of which a film 500 nm thick on a mirror, with no reflection at its front, absorbs 11.3. With only the radiative loss of a perfect absorber with that gap, a film's efficiency would be 18.9%.", "Without the coupling, by the same functional and shift, absorption would reach 1 per μm at 2.46 eV, which is 0.11 eV above its band gap of 2.35 eV; the spread between polarisations would be 0.08 eV; the index at 589 nm would be 2.58; a film's efficiency would be 13.6%."]}, "run_times": {"this_property": ["r²SCAN single point, 2 runs (12 atoms): 28 s (3×3×3 k-mesh) and 33 s (100 k-points) on 4 vCPUs (Intel Xeon).", "r²SCAN single point with band energies, 2 runs (12 atoms, 3×3×3 k-mesh): 10 s (bands at 76 k-points) and 10 s (bands at 60 k-points) on 16 vCPUs (AMD EPYC).", "HSE06 single point with band energies (12 atoms, 36 k-points, bands at 5 k-points): 2.6 min on 32 vCPUs (Intel Xeon).", "r²SCAN+SOC single point with band energies (12 atoms, 3×3×3 k-mesh, with a search for the band edges over many further k-points): 13 s on 16 vCPUs (AMD EPYC).", "r²SCAN+SOC single point with independent-particle optics (12 atoms, 63 k-points, 504-point k-mesh for the optics, 198 empty bands): 38 min on 32 vCPUs (Intel Xeon).", "r²SCAN single point with independent-particle optics (12 atoms, 63 k-points, 504-point k-mesh for the optics, 177 bands): 47 s on 16 vCPUs (AMD EPYC).", "r²SCAN single point with independent-particle optics (12 atoms, 36 k-points, 177 bands, k·p interpolation between the k-points): 94 s on 4 vCPUs (Intel Xeon).", "Together these used 22 vCPU-hours."]}}